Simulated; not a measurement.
{"formula": "Ho4Zr3O12", "space_group": "P-1", "property": "refractive index and optical absorption", "method": {"name": "r²SCAN by independent particles, moved to HSE06's gap, without excitons, local fields, phonons or spin–orbit coupling", "program": "our DFT code", "known_error": "We have no test with 4f electrons held in the core, and in our tests on 54 other crystals with direct gaps over 1.2 eV, it missed the refractive index measured below the gap by 3% on average."}, "notes": ["The 4f electrons of Ho are held in the core, so every transition from or to them is missing, and the real crystal can absorb light below these onsets.", "Coordinates of k are in the reciprocal axes of the conventional cell.", "The remaining notes are on the crystal's structure and ground state.", "Ho is calculated as trivalent, with its 4f electrons held in the core, so their moment and levels are left out. Its PAW file is pslibrary's, regenerated with an added f projector that was set by agreement with VASP.", "The gap in r²SCAN is usually too narrow, but the 4f levels that are left out, above all Pr's and Tb's, can really lie inside a wide gap, and make the real one narrower still."], "caution": "The crystal's structure or ground state is in some doubt; see the notes after the results.", "values": {"refractive_index_at_long_wavelengths": 1.99, "electronic_permittivity": 3.95, "refractive_index_at_589_nm": 2.02, "refractive_index_at_589_nm_by_polarisation": {"at 42° from c": 1.99, "at 42° from b": 2.03, "at 48° from b": 2.04}, "birefringence_at_long_wavelengths": 0.044, "birefringence_at_589_nm": 0.047, "abbe_number": 44, "onset_of_direct_absorption_at_1_per_μm_eV": 5.99, "onset_above_band_gap_eV": 0.16, "onset_of_direct_absorption_at_10_per_μm_eV": 6.33, "direct_absorption_at_589_nm_per_μm": 0, "efficiency_of_an_ideal_solar_cell_0.5_μm_thick_by_direct_absorption_percent": 0.0}, "structure": {"cell": {"a": 6.289, "b": 6.343, "c": 6.515, "alpha": 99.9, "beta": 98.61, "gamma": 99.57}, "sites": [["Ho", "2i", 0.3035, 0.1347, 0.6107], ["Ho", "2i", 0.3873, 0.6992, 0.8654], ["Zr", "1a", 0, 0, 0], ["Zr", "2i", 0.1517, 0.6034, 0.3292], ["O", "2i", 0.0259, 0.678, 0.8855], ["O", "2i", 0.0786, 0.915, 0.307], ["O", "2i", 0.1725, 0.4302, 0.5747], ["O", "2i", 0.3149, 0.0665, 0.9401], ["O", "2i", 0.4134, 0.8122, 0.5661], ["O", "2i", 0.4152, 0.583, 0.1791]], "relaxed_in": "r²SCAN", "starting_structure": "a calculated one from the Materials Project"}, "ground_state": {"method": "r²SCAN", "program": "our DFT code", "energy_above_hull_meV_per_atom": 0, "magnetic_order_without_4f_moments": "none"}, "notes_on_the_results": {"notes": ["Every transition is moved up by 1.10 eV, which makes the least direct gap 5.99 eV, as in HSE06. The band gap in HSE06 is 5.83 eV, and without phonons nothing is absorbed between the two.", "The transition across r²SCAN's least direct gap, at the zone-boundary point k = (0.5, 0, 0), is weak: its Kane energy 2|p|²/m is 0.07 eV, as a mean over polarisations. The first transition at that point whose mean Kane energy is 1 eV or more lies 1.60 eV higher.", "Some polarisation reaches 1 per μm at 5.99 eV, and at 6.08 eV all of them do, a spread of 0.08 eV. The first polarisation lies at 31° from c and the last at 40° from a, 85° apart.", "Up to 13 eV, the mean ε₂, smoothed by 0.1 eV, has peaks of 5.1 at 7.7 eV and 6.0 at 10.7 eV.", "The onsets share the error of HSE06's gap. In our tests on crystals other than halides to which it gave 4 to 6 eV, HSE06 missed 14 measured band gaps by 0.4 eV on average, nearly always too narrow, and 28 edges of absorption by as much, either way.", "The remaining notes are on the crystal's structure and ground state.", "Learned potentials relaxed some other structures of this formula and put them higher, and DFT didn't calculate them, so one may still be lower."]}, "run_times": {"this_property": ["Our DFT code, HSE06 single point with band energies (19 atoms, 3×3×3 k-mesh, bands at 9 k-points): 3.2 min on 16 vCPUs (AMD EPYC).", "Our DFT code, r²SCAN single point with independent-particle optics (19 atoms, 75 k-points, 166 bands, k·p interpolation between the k-points): 36 s on 16 vCPUs (Intel Xeon).", "Our DFT code, r²SCAN single point with independent-particle optics (19 atoms, 75 k-points, 1 k-point for the optics, 71 empty bands): 15 s on 16 vCPUs (Intel Xeon).", "Together these used 65 vCPU-minutes."]}}